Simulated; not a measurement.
{"material": "amorphous Si₅₈Ge₃₃B₉ oxide", "family": "silicate glasses and oxynitrides", "design": {"base": "Si", "second": "Ge", "second_percent": 33, "third": "B", "third_percent": 9, "fourth": null, "fourth_percent": 0, "nitrogen": 0}, "nominal_atomic_percent": {"B": 3.05, "Ge": 11.17, "O": 66.16, "Si": 19.63}, "method": "One cell of this glass, which learned potentials quenched from the melt and DFT then relaxed. One cell's values scatter about the glass's. Springs kept the hot anions from pairing. So fast a quench leaves more disorder than a real glass has, and the composition may really crystallise or unmix. VASP then calculated the cells in r²SCAN+rVV10 at one k-point, without spin. A cell counts as relaxed if no force is over 0.15 eV/Å. A learned potential proposes how the ions follow a strain or a field, and directions in which it slides are pinned. That can leave one cell's modulus a fifth too high. The moduli are Voigt's averages, an upper bound. Neighbours are counted within 1.32 times the cation's usual distance to its three nearest anions, and their means are over the cations. The mean bond length averages each kind of bond's median. The formation energy is from the elements' crystals and molecules, whose runs had their own cutoff and k-meshes, with no correction. The electrons' responses are plain r²SCAN's. The spectrum is of independent electrons on a finer mesh, with the empty bands raised by HSE06's shift. Tauc's line is fitted where α is 30,000 to 200,000 per cm, and no gap is given where it ends well below the cells' lowest transitions. The index is at 633 nm, from ε∞ in a finite field, with that spectrum's dispersion.", "check_against_measurements": {"summary": "Against measurements on dense films and bulk glasses of oxides and oxynitrides, this method's mean error, and its root-mean-square error in a change, were: density 1% low and 5% (45 cases); Young's modulus 18% low and 21% (29 cases); index 1% high and 3% (34 cases); dielectric constant κ 3% low and 37% (76 cases); Tauc gap 13% low and 23% (31 cases, and 1 with no value). Over amorphous materials of all sorts, they were 1% high and 2% for 50 bond lengths, and 1% high and 13% for 53 coordination numbers. No formation energy or thermal conductivity was compared.", "properties": {"density": {"bar": "met", "least_change_taken_as_resolved": "12%"}, "Young's modulus": {"bar": "missed, with an error in a change of 21% (23% among films), against a bar of 11% and 64% for predicting no change", "least_change_taken_as_resolved": "26%"}, "refractive index": {"bar": "missed, with an error in a change of 4.1% among films, against a bar of 3.5% and 19% for predicting no change", "least_change_taken_as_resolved": "7%"}, "dielectric constant κ": {"bar": "missed, with an error in a change of 37% (45% among films), against a bar of 15% and 90% for predicting no change", "least_change_taken_as_resolved": "57%"}, "Tauc gap": {"bar": "missed, with an error in a change of 23%, against a bar of 9% and 39% for predicting no change", "least_change_taken_as_resolved": "26%"}, "mean bond length": {"bar": "missed, with an error in a change of 2.7% among films, against a bar of 2% and 22% for predicting no change", "least_change_taken_as_resolved": "4%"}, "mean coordination number": {"bar": "missed, with an error in a change of 13% (15% among films), against a bar of 10% and 69% for predicting no change", "least_change_taken_as_resolved": "17%"}}}, "atoms_in_the_cell": {"B": 2, "Ge": 12, "O": 67, "Si": 20}, "density_g_per_cm3": 2.757, "youngs_modulus_gpa": 58.013, "mean_coordination": 3.971, "mean_bond_length_angstrom": 1.655, "formation_energy_ev_per_atom": -2.499, "static_dielectric_constant": 4.51, "refractive_index": 1.522, "tauc_gap_ev": 5.666, "bulk_modulus_gpa": 32.059, "shear_modulus_gpa": 24.204, "electronic_dielectric_constant": 2.284, "hse06_gap_between_levels_at_gamma_ev": 4.389, "failures": [], "structure_from_the_learned_potential": {"cubic_cell_side_angstrom": 11.544, "positions_angstrom": {"B": [[3.133, 4.776, 0.403], [5.691, 2.009, 10.799]], "Ge": [[5.326, 1.969, 4.475], [4.555, 5.919, 2.471], [5.165, 6.503, 7.785], [11.482, 8.789, 9.701], [7.436, 4.856, 1.342], [8.446, 9.507, 3.908], [0.267, 0.016, 6.744], [4.257, 0.521, 9.102], [4.399, 9.042, 9.858], [8.339, 1.866, 0.75], [2.267, 8.018, 7.897], [3.626, 11.193, 3.259]], "O": [[4.406, 3.398, 4.873], [11.382, 5.178, 9.782], [8.961, 0.15, 8.911], [5.579, 3.146, 10.045], [0.114, 10.85, 2.289], [7.778, 8.544, 5.193], [2.619, 8.279, 6.228], [10.295, 10.706, 6.819], [7.002, 2.195, 4.069], [1.331, 1.159, 0.8], [4.414, 5.158, 11.332], [11.419, 3.504, 5.188], [9.87, 8.195, 0.911], [0.474, 0.904, 8.209], [3.115, 5.356, 1.753], [3.152, 1.4, 8.1], [3.993, 7.807, 8.544], [1.16, 9.45, 4.334], [5.808, 0.37, 8.343], [0.301, 3.516, 0.264], [3.603, 9.99, 2.003], [5.786, 5.618, 9.088], [1.344, 9.235, 8.732], [9.529, 1.048, 11.266], [5.926, 10.002, 6.508], [2.162, 4.767, 5.516], [4.845, 0.888, 3.171], [7.791, 0.309, 6.682], [10.173, 9.355, 3.882], [0.267, 0.95, 5.305], [11.304, 5.998, 0.813], [1.698, 6.468, 8.348], [4.7, 1.05, 10.695], [4.931, 7.614, 2.084], [6.127, 9.137, 9.755], [3.794, 8.462, 11.368], [2.177, 0.58, 3.245], [4.347, 5.423, 6.737], [5.272, 0.995, 5.909], [0.479, 8.188, 2.268], [8.541, 3.49, 1.384], [1.393, 3.219, 7.455], [5.828, 9.793, 0.731], [11.424, 5.305, 7.06], [8.105, 10.411, 11.053], [7.885, 11.127, 4.197], [7.84, 8.781, 2.462], [1.735, 10.662, 6.568], [11.541, 1.94, 2.946], [5.992, 4.869, 2.34], [7.048, 5.012, 11.201], [6.738, 1.727, 0.073], [10.607, 10.209, 10.186], [4.214, 5.957, 4.199], [10.805, 7.49, 8.686], [8.465, 0.899, 2.174], [0.609, 8.152, 11.161], [8.201, 9.434, 7.639], [3.641, 10.249, 4.739], [7.471, 7.888, 0.054], [6.414, 7.45, 7.091], [8.399, 6.205, 1.888], [2.063, 5.355, 11.143], [3.592, 10.442, 9.27], [1.673, 2.293, 10.004], [2.97, 3.308, 0.512], [9.457, 1.793, 4.512]], "Si": [[8.846, 10.931, 7.51], [3.777, 4.859, 5.291], [6.928, 9.344, 11.172], [8.403, 7.723, 1.371], [8.197, 1.129, 3.746], [6.187, 0.046, 6.807], [9.343, 11.225, 10.398], [0.069, 9.478, 3.159], [0.842, 4.205, 6.291], [2.298, 9.679, 5.426], [0.886, 0.744, 2.29], [1.669, 1.985, 8.456], [4.538, 8.921, 1.232], [5.643, 4.727, 10.445], [11.368, 7.595, 0.924], [0.509, 5.031, 11.283], [0.104, 6.078, 8.479], [7.069, 8.846, 6.612], [11.038, 2.098, 4.479], [1.621, 2.576, 0.054]]}}, "structure_relaxed_by_dft": {"cubic_cell_side_angstrom": 11.502, "positions_angstrom": {"B": [[3.125, 4.76, 0.415], [5.665, 1.986, 10.784]], "Ge": [[5.297, 1.978, 4.443], [4.537, 5.902, 2.472], [5.142, 6.466, 7.763], [11.445, 8.764, 9.686], [7.414, 4.837, 1.362], [8.397, 9.477, 3.891], [0.294, 0.002, 6.719], [4.24, 0.537, 9.058], [4.381, 9.02, 9.802], [8.317, 1.861, 0.761], [2.245, 7.98, 7.856], [3.623, 11.147, 3.229]], "O": [[4.356, 3.393, 4.846], [11.317, 5.147, 9.753], [8.963, 0.165, 8.865], [5.554, 3.121, 10.023], [0.107, 10.797, 2.266], [7.742, 8.507, 5.174], [2.62, 8.226, 6.187], [10.283, 10.641, 6.786], [6.974, 2.207, 4.038], [1.345, 1.127, 0.788], [4.414, 5.15, 11.324], [11.359, 3.494, 5.156], [9.844, 8.174, 0.9], [0.479, 0.902, 8.183], [3.083, 5.342, 1.768], [3.15, 1.424, 8.043], [3.971, 7.773, 8.505], [1.158, 9.441, 4.331], [5.801, 0.402, 8.315], [0.304, 3.483, 0.274], [3.568, 9.946, 1.972], [5.768, 5.593, 9.071], [1.337, 9.206, 8.698], [9.513, 1.079, 11.22], [5.896, 9.963, 6.508], [2.123, 4.783, 5.487], [4.833, 0.893, 3.132], [7.777, 0.304, 6.647], [10.125, 9.326, 3.877], [0.286, 0.944, 5.283], [11.261, 5.966, 0.821], [1.671, 6.433, 8.326], [4.675, 1.022, 10.672], [4.935, 7.586, 2.062], [6.11, 9.12, 9.684], [3.773, 8.415, 11.304], [2.167, 0.568, 3.246], [4.307, 5.383, 6.731], [5.254, 0.991, 5.87], [0.482, 8.137, 2.289], [8.524, 3.474, 1.422], [1.365, 3.232, 7.426], [5.798, 9.763, 0.7], [11.339, 5.3, 7.028], [8.077, 10.403, 10.999], [7.802, 11.087, 4.184], [7.797, 8.775, 2.429], [1.781, 10.63, 6.55], [11.492, 1.922, 2.924], [5.966, 4.834, 2.355], [7.044, 4.972, 11.173], [6.704, 1.714, 0.118], [10.592, 10.192, 10.181], [4.201, 5.963, 4.201], [10.74, 7.472, 8.678], [8.453, 0.873, 2.17], [0.636, 8.121, 11.136], [8.182, 9.392, 7.62], [3.669, 10.192, 4.705], [7.458, 7.866, 0.021], [6.396, 7.403, 7.069], [8.363, 6.199, 1.897], [2.055, 5.323, 11.097], [3.571, 10.415, 9.201], [1.691, 2.299, 9.964], [2.973, 3.287, 0.531], [9.419, 1.761, 4.513]], "Si": [[8.833, 10.885, 7.474], [3.738, 4.856, 5.274], [6.908, 9.324, 11.104], [8.37, 7.709, 1.352], [8.156, 1.121, 3.736], [6.17, 0.052, 6.78], [9.327, 11.21, 10.359], [0.066, 9.44, 3.16], [0.808, 4.211, 6.259], [2.322, 9.64, 5.4], [0.884, 0.727, 2.276], [1.665, 1.997, 8.414], [4.515, 8.883, 1.205], [5.63, 4.7, 10.422], [11.339, 7.563, 0.932], [0.496, 4.999, 11.244], [0.071, 6.056, 8.453], [7.042, 8.805, 6.6], [10.996, 2.081, 4.459], [1.63, 2.55, 0.056]]}}, "run_times": ["melt and quench on the learned potential PET-MAD-S 1.6 (with VASP's single points, to correct its pressure), 6 runs (98 to 103 atoms): 6,234 to 13,692 s each on 4 vCPUs (AMD EPYC).", "r²SCAN+rVV10 relaxation in VASP, 6 runs (98 to 103 atoms): 489 to 1,273 s each on 16 vCPUs (AMD EPYC, Intel Xeon).", "r²SCAN response to a field in VASP, 4 runs (101 to 103 atoms): 1,903 to 2,967 s each on 16 vCPUs (AMD EPYC).", "r²SCAN+rVV10 force constants in VASP, 4 runs (101 to 103 atoms): 1,482 to 2,052 s each on 16 vCPUs (AMD EPYC, Intel Xeon).", "r²SCAN+rVV10 elastic constants in VASP, 6 runs (98 to 103 atoms): 1,487 to 3,022 s each on 16 vCPUs (AMD EPYC, Intel Xeon).", "HSE06 levels in VASP, 4 runs (101 to 103 atoms): 229 to 352 s each on 16 vCPUs (AMD EPYC).", "r²SCAN optical spectrum in VASP, 4 runs (101 to 103 atoms): 828 to 1,166 s each on 16 vCPUs (AMD EPYC).", "r²SCAN response to a field in VASP (again, by damped steps, as the Born charges had missed their sum rule), 2 runs (101 to 103 atoms): 3,317 to 3,344 s each on 16 vCPUs (AMD EPYC)."]}